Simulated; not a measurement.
{"formula": "Ba4YMg5", "space_group": "P4/mmm", "property": "magnetic ground state among collinear orders", "method": {"name": "r²SCAN", "program": "dft", "known_error": "On metals with no moment on V to Ni or in an f shell in our tests, it told rightly whether a magnet has a net moment or is an antiferromagnet in 4 of 7, gave moments to 7 of 18 that have no magnetic order, and made weak magnets' moments several times too large. Its competing phases and elements may have used any of our builds. Put on one zero, their energies agreed within 0.13 meV per atom in nine of ten, but about one magnetic run in fifty ended in another state."}, "notes": ["The moments are spins alone, and a site's is that within a sphere whose radius is about 0.4 of its atom's shortest bond."], "caution": "Some of these results are doubtful; see the notes after them.", "structure": {"cell": {"a": 4.176, "c": 22.024}, "sites": [["Ba", "2g", 0, 0, 0.1833], ["Ba", "2g", 0, 0, 0.395], ["Y", "1a", 0, 0, 0], ["Mg", "1d", 0.5, 0.5, 0.5], ["Mg", "2h", 0.5, 0.5, 0.074], ["Mg", "2h", 0.5, 0.5, 0.2899]], "relaxed_in": "r²SCAN", "starting_structure": "a calculated one from the Alexandria database"}, "values": {"magnetic_order": "ferromagnetic", "kind_of_order_is_decided_in_this_method": false, "net_moment_μB_per_formula_unit": 0.17, "magnetisation_T": 0.005, "site_moments_μB": {"Y": 0.09}, "spin_polarisation_at_fermi_level_percent": -5, "list_of_orders": [{"order": "parallel spins", "energy_meV_per_magnetic_atom": 0}, {"order": "no moments", "energy_meV_per_magnetic_atom": 3.8}]}, "ground_state": {"method": "r²SCAN", "program": "dft", "energy_above_hull_meV_per_atom": 41}, "notes_on_the_results": {"notes": ["By their coarse meshes of k-points, the list's energies can be several meV off.", "The polarisation is averaged over about 0.1 eV, and is negative since it favours the minority spin.", "The magnetic order is undecided, since no order with opposed spins was tried. The values are for parallel spins. DFT often gives a metal weak moments that the real one lacks, so this one's may not be real.", "This is the lowest state found from two collinear starts. The list's distances and energies, per Y, are from rougher runs with fewer k-points, on the structure relaxed from parallel spins. With the two compared states relaxed and with the full k-points, the best other state lies 2.8 meV per Y higher."]}}